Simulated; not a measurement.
{"formula": "CoSe", "space_group": "P4/nmm", "property": "Raman spectrum", "method": {"name": "harmonic modes at Γ, from force constants by displacements in r²SCAN+rVV10", "program": "The DFT code, with our own scripts for the modes and their symmetries", "known_error": "In our tests on 8 metals, half of 23 measured Raman lines were met within 2.1%, but three were 13 to 15% off; none of those crystals had an imaginary mode at Γ."}, "notes": ["Only a few kinds of bond are examined in naming a mode's motion, so it may also stretch others.", "The lines' areas aren't calculated.", "The magnetic order has less symmetry than the atoms, and the modes are averaged over its domains, so any splitting that it causes is left out.", "Scattering by magnons is left out.", "A negative frequency is an imaginary one.", "The k-points can move a metal's low modes far: in our tests a denser mesh raised one by half in one metal, and made a large imaginary one real in another.", "The remaining notes are on the crystal's structure and ground state.", "Without a U, r²SCAN+rVV10 can turn an insulating sulfide or selenide with moments into a metal, as r²SCAN did GaV₄S₈ in our tests, though most such metals had no gap in HSE06 either.", "r²SCAN+rVV10 can give a metal moments that are too large, or that the real one lacks, and can choose the wrong order.", "r²SCAN puts the magnetic metals Cr, Fe and Co too low in energy beside many of their compounds, so this crystal's energy above the hull may be too high."], "caution": "Some of these results are doubtful; see the notes after them.", "structure": {"origin_choice": 2, "cell": {"a": 3.672, "c": 5.452}, "sites": [["Co", "2a", 0.75, 0.25, 0], ["Se", "2c", 0.25, 0.25, 0.2668]], "relaxed_in": "r²SCAN+rVV10", "starting_structure": "a calculated one from the Open Quantum Materials Database"}, "values": {"lines_allowed_by_symmetry": 4, "total_efficiency_1e-9_per_cm_per_sr": null, "optical_modes_by_where_symmetry_allows_them": {"Raman": "A1g + B1g + 2Eg", "infrared": "A2u + Eu"}}, "ground_state": {"method": "r²SCAN+rVV10", "program": "dft", "energy_above_hull_meV_per_atom": 106, "magnetic_order": "antiferromagnetic"}, "notes_on_the_results": {"notes": ["In r²SCAN+rVV10 the crystal has no gap, so any laser would be in resonance.", "An imaginary frequency means that in r²SCAN+rVV10 the crystal would distort along that vibration. Moving the atoms along the vibration at 225i cm⁻¹ would lower the space group to Pmmn.", "Its harmonic spectrum, by frozen waves, has a mode of 116i cm⁻¹ at Γ, so the crystal may distort at 0 K, and all of this is for the undistorted structure. r²SCAN can invent an imaginary mode in a magnetic metal: in our test it gave a stable ferromagnet (hcp Co) a large one, in two programs. In those waves only one wavevector has an imaginary mode, as in that test, so it may well be invented, and no frequency here counts as a value.", "The remaining notes are on the crystal's structure and ground state.", "Another structure of this formula, one built by analogy with a form of MnSe, in space group F-43m, lies 73 meV per atom below the crystal.", "Another structure of this formula, one from the Materials Project in space group P6_3/mmc, lies 39 meV per atom below the crystal."]}, "run_times": {"this_property": ["r²SCAN+rVV10 finite-difference Γ-point phonons with their ground state (8 atoms, 600 k-points, spin-polarised): 24 min on 16 vCPUs (AMD EPYC)."]}}